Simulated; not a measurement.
{"material": "amorphous Si₀.₆Hf₀.₄O₁.₄₅N₀.₃₆ on monolayer WS₂", "family": "amorphous insulators on monolayer channels", "design": {"channel": "WS2", "host": "Si", "guest": "Hf", "share": 0.4, "nitrogen": 0.2}, "what": "one periodic stack of amorphous Si₀.₆Hf₀.₄O₁.₄₅N₀.₃₆ and monolayer WS₂, with two interfaces", "formula": "Hf17W12H8N16O66S24Si26", "method": "A stack is periodic, with one perfect trigonal prismatic sheet of 12 formula units between the two faces of a film of the insulator. The film was melted and quenched alone by the learned potential PET-MAD, with every mass set to 25 u, and four hydrogens on each face, which extra anions balance (two H₂O in an oxide). Restraints kept it within 21 Å, the anions apart, and each hydrogen on an anion near its face. That potential, with D3's dispersion, laid the sheet on the film and set the stack's height. Then r²SCAN+rVV10 relaxed its atoms for up to about eight steps at Γ, and r²SCAN at one other k-point lined up the sheet and the film's middle by the potentials at their atoms. The insulator's edges are medians over 6 cells of the glass alone, which PET-MAD quenched and r²SCAN relaxed. They are from PBE0 with 1/ε∞ of exact exchange, in one snapshot of PET-MAD's zero-point and 300 K vibrations. The sheet is cut from the 2H crystal, as r²SCAN+rVV10 relaxes that. Its edges are the free sheet's in HSE06, each moved as spin–orbit coupling moves r²SCAN's. The code is our DFT code, but for the crystal, the spin–orbit shifts and the glass's ε∞, which are VASP's.", "check_against_measurements": {"summary": "This method failed its check, against 20 barriers for holes by photoemission on MoS₂ and WS₂ of one or more layers. A change of insulator was 1.31 eV off (root mean square), where 0.5 was allowed and predicting no change gives 1.28. The values were 1.0 eV off, and the worst, one each of TiO₂ and ZnO, 2.5 eV. Three changes of channel on silica were 0.95 eV off, against 0.57. Six conduction edges by internal photoemission were from 0.4 eV too low to 1.4 eV too high. These figures are from before hydrogen was tethered to the anions in the melt. The channel's gap, which the barrier for electrons subtracts, is unchecked, as are the density, the permittivity and the bonds.", "properties": {}}, "caveats": ["The barriers rest on the dipoles of the film's faces, which the potential and the assumed amount of hydrogen set, and the standard errors leave that out. The potential feels no long-range field, and nothing keeps a film unpolarised. So a stack's barriers are for the film's middle, between faces whose own can differ by 2 eV. An insulator that is grown on a sheet may meet it quite differently, and its screening of the sheet's gap isn't included.", "A stack has a gap if r²SCAN gives it over 0.3 eV at its one k-point. The others are averaged in, and the mean is unsound if they are the majority.", "By our own rule, a cell is partly crystallised if its cations' strongest Bragg peak is over half a perfect crystal's. Glassy ones have 0.15 to 0.4 of it, and some lie between.", "The hybrid's gaps of these glasses can miss those of real films by about 2 eV either way. Silica's is 9.9 eV against a measured 8.9 (Afanas'ev and Stesmans, 2000).", "The quick quench leaves defects in some films, such as molecules of water, or silicon with under four anions."], "against_photoemission": "This very pair wasn't compared. In the check's SiO₂ on monolayer WS₂, the barrier for holes is 0.97 eV above one group's measured value. In the check's SiO₂ on multilayer WS₂, the insulator's conduction edge over the channel's valence edge is 0.59 eV above one group's measured value, and the barrier for holes is 0.85 eV above one group's measured value. Nitrogen moves the valence edge, and this design may miss by another amount.", "this_stack": {"electron_barrier_ev": 1.865, "hole_barrier_ev": 2.35, "r2scan_gap_at_one_k_point_ev": 2.433}, "mean_of_all_stacks": {"electron_barrier_ev": 1.906, "hole_barrier_ev": 2.307, "percent_with_a_gap": 93.75}, "partly_crystallised": false, "strongest_bragg_peak_of_the_cations": 0.182, "closest_pair_across_without_hydrogen": {"atoms": "S–O", "angstrom": 2.74}, "hydrogens_on_no_anion": 0, "oxygens_with_two_or_more_hydrogens": 0, "silicons_with_under_four_anions": 0, "quench_ps": 14.1, "structure_from_learned_potential": {"lattice_angstrom": [[10.97, 0.0, 0.0], [-5.485, 9.5, 0.0], [0.0, 0.0, 26.932]], "sites_fractional": [["W", 0.1463, 0.6359, 0.0559], ["S", 0.8134, 0.3016, 0.9981], ["S", 0.8127, 0.3026, 0.1142], ["W", 0.3128, 0.9682, 0.0566], ["S", 0.9796, 0.6359, 0.9979], ["S", 0.9795, 0.6351, 0.114], ["W", 0.1435, 0.1323, 0.0583], ["S", 0.8126, 0.8021, 0.9982], ["S", 0.8124, 0.8018, 0.1143], ["W", 0.3125, 0.4684, 0.057], ["S", 0.9804, 0.1351, 0.9991], ["S", 0.9775, 0.1355, 0.1153], ["W", 0.4798, 0.8019, 0.0562], ["S", 0.1466, 0.4674, 0.9986], ["S", 0.1456, 0.4703, 0.1137], ["W", 0.48, 0.3006, 0.057], ["S", 0.1465, 0.9697, 0.9989], ["S", 0.1457, 0.9667, 0.1153], ["W", 0.6461, 0.6351, 0.0563], ["S", 0.3088, 0.2968, 0.0014], ["S", 0.3136, 0.3016, 0.1149], ["W", 0.8123, 0.9686, 0.0566], ["S", 0.4785, 0.6334, 0.9986], ["S", 0.4798, 0.6355, 0.1145], ["W", 0.6461, 0.1348, 0.0562], ["S", 0.3137, 0.8024, 0.998], ["S", 0.3129, 0.8015, 0.1141], ["W", 0.813, 0.4688, 0.056], ["S", 0.4792, 0.1349, 0.9985], ["S", 0.48, 0.1348, 0.1147], ["W", 0.9796, 0.8019, 0.0564], ["S", 0.6444, 0.4673, 0.9985], ["S", 0.6469, 0.4692, 0.1143], ["W", 0.9791, 0.3015, 0.0567], ["S", 0.6463, 0.9685, 0.998], ["S", 0.646, 0.9689, 0.1144], ["O", 0.9041, 0.5249, 0.7911], ["Hf", 0.1475, 0.5072, 0.3916], ["Hf", 0.031, 0.5894, 0.5587], ["Si", 0.9451, 0.8587, 0.5716], ["O", 0.2347, 0.1643, 0.3598], ["Si", 0.2007, 0.0167, 0.5103], ["N", 0.0416, 0.2189, 0.7994], ["N", 0.3597, 0.2155, 0.6142], ["O", 0.0039, 0.2766, 0.2936], ["O", 0.1606, 0.8737, 0.4789], ["Si", 0.5351, 0.3098, 0.4198], ["O", 0.1419, 0.1838, 0.8885], ["O", 0.1176, 0.8396, 0.7031], ["O", 0.4395, 0.5845, 0.7841], ["N", 0.3124, 0.5883, 0.8796], ["O", 0.6918, 0.1226, 0.489], ["O", 0.5457, 0.132, 0.703], ["N", 0.3353, 0.035, 0.7707], ["Si", 0.2494, 0.8744, 0.7431], ["O", 0.9067, 0.1604, 0.5864], ["O", 0.2049, 0.6805, 0.4306], ["O", 0.8874, 0.8632, 0.6269], ["Si", 0.5405, 0.2663, 0.3292], ["O", 0.1586, 0.6016, 0.3283], ["Si", 0.3256, 0.3405, 0.3623], ["O", 0.5973, 0.7014, 0.5875], ["Si", 0.0347, 0.6864, 0.6787], ["O", 0.1781, 0.9249, 0.3091], ["N", 0.5488, 0.1751, 0.383], ["Hf", 0.2429, 0.3184, 0.4756], ["O", 0.5701, 0.2698, 0.7868], ["Si", 0.5816, 0.9602, 0.4746], ["Hf", 0.6733, 0.9577, 0.8432], ["N", 0.0829, 0.4436, 0.5862], ["O", 0.4321, 0.9053, 0.3424], ["O", 0.1588, 0.1092, 0.4771], ["Hf", 0.5693, 0.917, 0.7285], ["O", 0.3475, 0.4996, 0.5139], ["O", 0.3693, 0.1585, 0.8843], ["O", 0.4015, 0.4032, 0.9129], ["O", 0.149, 0.5145, 0.7931], ["Si", 0.0087, 0.1837, 0.8615], ["N", 0.0281, 0.3024, 0.493], ["O", 0.232, 0.7137, 0.5253], ["O", 0.3651, 0.0858, 0.5292], ["O", 0.665, 0.5851, 0.7516], ["Hf", 0.8878, 0.04, 0.6449], ["O", 0.696, 0.3271, 0.3032], ["O", 0.5687, 0.3426, 0.5469], ["Hf", 0.1804, 0.5265, 0.6519], ["O", 0.2074, 0.4118, 0.7035], ["O", 0.6178, 0.9613, 0.4145], ["Hf", 0.8533, 0.295, 0.3261], ["N", 0.3644, 0.6631, 0.6219], ["Hf", 0.706, 0.4748, 0.7987], ["O", 0.2977, 0.7871, 0.2361], ["O", 0.8653, 0.5899, 0.6743], ["Hf", 0.8592, 0.3036, 0.4649], ["N", 0.1683, 0.3506, 0.2142], ["O", 0.471, 0.874, 0.8045], ["O", 0.6025, 0.0715, 0.8734], ["O", 0.6684, 0.6369, 0.5031], ["O", 0.4473, 0.4865, 0.6502], ["Si", 0.2548, 0.8006, 0.4721], ["N", 0.6666, 0.5377, 0.8616], ["Si", 0.4486, 0.3429, 0.6577], ["O", 0.6131, 0.393, 0.6524], ["O", 0.2857, 0.385, 0.3082], ["Si", 0.1507, 0.2866, 0.272], ["Si", 0.4651, 0.1931, 0.5717], ["O", 0.168, 0.7554, 0.7845], ["O", 0.0714, 0.5752, 0.7091], ["N", 0.2584, 0.4056, 0.4048], ["Si", 0.641, 0.153, 0.6529], ["Hf", 0.7291, 0.5001, 0.5163], ["Si", 0.5585, 0.0267, 0.3736], ["N", 0.9316, 0.3632, 0.3926], ["O", 0.3452, 0.3443, 0.8244], ["O", 0.6751, 0.0259, 0.6615], ["Hf", 0.4223, 0.0419, 0.8459], ["O", 0.4167, 0.9221, 0.4682], ["Si", 0.7741, 0.4447, 0.6424], ["Si", 0.0093, 0.4892, 0.763], ["O", 0.8666, 0.0339, 0.869], ["Si", 0.6761, 0.7699, 0.5318], ["O", 0.8208, 0.4738, 0.5853], ["Si", 0.5886, 0.6772, 0.7511], ["O", 0.5554, 0.1345, 0.602], ["O", 0.9847, 0.3075, 0.886], ["N", 0.5712, 0.7407, 0.6953], ["O", 0.901, 0.0812, 0.7157], ["O", 0.8388, 0.8894, 0.537], ["O", 0.9219, 0.3281, 0.7439], ["Si", 0.2383, 0.0925, 0.3073], ["Si", 0.5056, 0.6539, 0.6413], ["Si", 0.1857, 0.1466, 0.5995], ["N", 0.5025, 0.3758, 0.3641], ["O", 0.7356, 0.0858, 0.7796], ["Si", 0.4594, 0.1796, 0.7427], ["O", 0.6852, 0.3893, 0.4499], ["Hf", 0.3837, 0.6662, 0.5463], ["O", 0.4155, 0.2995, 0.4559], ["O", 0.1063, 0.6795, 0.6271], ["O", 0.6204, 0.7696, 0.883], ["Si", 0.0377, 0.2877, 0.5563], ["O", 0.9295, 0.7121, 0.551], ["O", 0.7847, 0.3058, 0.657], ["Hf", 0.2308, 0.39, 0.774], ["Hf", 0.4764, 0.5559, 0.863], ["N", 0.1164, 0.9888, 0.5671], ["Hf", 0.2582, 0.7987, 0.3039], ["O", 0.6659, 0.8289, 0.7792], ["O", 0.9128, 0.4901, 0.4979], ["O", 0.2927, 0.862, 0.8757], ["N", 0.5686, 0.8273, 0.5104], ["O", 0.0965, 0.1378, 0.6472], ["O", 0.4087, 0.1681, 0.2919], ["O", 0.7054, 0.0823, 0.3331], ["Si", 0.3104, 0.264, 0.8794], ["Hf", 0.2875, 0.7181, 0.8321], ["O", 0.406, 0.2781, 0.7141], ["O", 0.1484, 0.135, 0.2692], ["Si", 0.9017, 0.1762, 0.7608], ["O", 0.3664, 0.8467, 0.7137], ["O", 0.1751, 0.26, 0.561], ["H", 0.1601, 0.4369, 0.2082], ["H", 0.3077, 0.7993, 0.2006], ["H", 0.2451, 0.3541, 0.1925], ["H", 0.7397, 0.0167, 0.3347], ["H", 0.687, 0.5119, 0.8957], ["H", 0.2439, 0.5285, 0.9066], ["H", 0.7094, 0.7744, 0.8898], ["H", 0.9218, 0.2813, 0.914]]}, "structure_after_r2scan": {"lattice_angstrom": [[10.97, 0.0, 0.0], [-5.485, 9.5, 0.0], [0.0, 0.0, 26.932]], "sites_fractional": [["W", 0.1201, 0.5926, 0.0537], ["S", 0.7864, 0.2584, 0.9961], ["S", 0.7871, 0.259, 0.1126], ["W", 0.2869, 0.9259, 0.0546], ["S", 0.953, 0.5923, 0.9956], ["S", 0.9539, 0.5919, 0.1124], ["W", 0.1187, 0.0905, 0.0559], ["S", 0.7866, 0.7588, 0.9963], ["S", 0.7871, 0.7587, 0.1128], ["W", 0.2869, 0.4252, 0.0548], ["S", 0.954, 0.0914, 0.9967], ["S", 0.9521, 0.0924, 0.1134], ["W", 0.454, 0.7594, 0.0547], ["S", 0.1213, 0.4253, 0.9959], ["S", 0.1189, 0.4266, 0.1116], ["W", 0.4535, 0.258, 0.0551], ["S", 0.1203, 0.9263, 0.9964], ["S", 0.1197, 0.9236, 0.1134], ["W", 0.6201, 0.5917, 0.0548], ["S", 0.2842, 0.2549, 0.9984], ["S", 0.287, 0.2585, 0.1136], ["W", 0.7865, 0.9256, 0.0548], ["S", 0.4538, 0.5931, 0.997], ["S", 0.4537, 0.5923, 0.1131], ["W", 0.6199, 0.0918, 0.0546], ["S", 0.2881, 0.76, 0.996], ["S", 0.2862, 0.7584, 0.1124], ["W", 0.787, 0.4257, 0.0544], ["S", 0.4535, 0.0921, 0.9963], ["S", 0.4536, 0.0914, 0.1132], ["W", 0.9537, 0.7587, 0.0544], ["S", 0.6193, 0.4245, 0.9964], ["S", 0.6209, 0.4254, 0.113], ["W", 0.9534, 0.2585, 0.0543], ["S", 0.6202, 0.9257, 0.9962], ["S", 0.6202, 0.9258, 0.1131], ["O", 0.9097, 0.531, 0.7921], ["Hf", 0.1578, 0.5229, 0.392], ["Hf", 0.0379, 0.6001, 0.5594], ["Si", 0.952, 0.8691, 0.5716], ["O", 0.2475, 0.1825, 0.3597], ["Si", 0.2073, 0.0305, 0.5103], ["N", 0.046, 0.2241, 0.799], ["N", 0.3648, 0.2266, 0.6149], ["O", 0.0246, 0.3018, 0.2942], ["O", 0.1682, 0.8882, 0.4784], ["Si", 0.5439, 0.3232, 0.4212], ["O", 0.1444, 0.1941, 0.8891], ["O", 0.1225, 0.8483, 0.7044], ["O", 0.4434, 0.5934, 0.7851], ["N", 0.3127, 0.5882, 0.8788], ["O", 0.699, 0.1352, 0.4883], ["O", 0.5497, 0.1418, 0.7033], ["N", 0.3411, 0.0436, 0.7717], ["Si", 0.2553, 0.8832, 0.7438], ["O", 0.9121, 0.1699, 0.5869], ["O", 0.2135, 0.6938, 0.4321], ["O", 0.8936, 0.87, 0.6272], ["Si", 0.5542, 0.285, 0.3303], ["O", 0.1661, 0.6213, 0.33], ["Si", 0.3391, 0.3586, 0.3635], ["O", 0.602, 0.7166, 0.5883], ["Si", 0.0397, 0.6949, 0.6803], ["O", 0.1919, 0.9455, 0.3073], ["N", 0.5583, 0.1903, 0.384], ["Hf", 0.252, 0.3334, 0.4767], ["O", 0.5763, 0.2808, 0.787], ["Si", 0.5887, 0.9724, 0.4746], ["Hf", 0.6773, 0.9626, 0.8443], ["N", 0.0866, 0.4534, 0.5872], ["O", 0.4455, 0.925, 0.3407], ["O", 0.1663, 0.1238, 0.4771], ["Hf", 0.5748, 0.928, 0.7293], ["O", 0.3539, 0.5149, 0.5153], ["O", 0.3671, 0.1588, 0.8844], ["O", 0.4052, 0.4057, 0.9137], ["O", 0.1535, 0.5197, 0.7933], ["Si", 0.0111, 0.1902, 0.8611], ["N", 0.0348, 0.3153, 0.4936], ["O", 0.2387, 0.7288, 0.5266], ["O", 0.3715, 0.0996, 0.5294], ["O", 0.6674, 0.5925, 0.7511], ["Hf", 0.8905, 0.0461, 0.6448], ["O", 0.71, 0.3456, 0.3051], ["O", 0.5753, 0.3561, 0.5481], ["Hf", 0.1839, 0.534, 0.6529], ["O", 0.214, 0.4213, 0.7039], ["O", 0.6224, 0.9709, 0.4144], ["Hf", 0.8696, 0.3156, 0.3256], ["N", 0.3676, 0.6712, 0.6228], ["Hf", 0.7133, 0.4854, 0.7978], ["O", 0.3027, 0.7879, 0.2373], ["O", 0.8699, 0.5974, 0.6767], ["Hf", 0.8666, 0.3164, 0.4647], ["N", 0.1945, 0.3854, 0.2156], ["O", 0.4767, 0.884, 0.8049], ["O", 0.6081, 0.0783, 0.8745], ["O", 0.6745, 0.6481, 0.5046], ["O", 0.4551, 0.4981, 0.6508], ["Si", 0.2625, 0.8148, 0.4733], ["N", 0.6717, 0.5456, 0.8605], ["Si", 0.4537, 0.3532, 0.6587], ["O", 0.6179, 0.4014, 0.6536], ["O", 0.3047, 0.4083, 0.3097], ["Si", 0.1718, 0.3132, 0.2724], ["Si", 0.4709, 0.2057, 0.5723], ["O", 0.1751, 0.7629, 0.785], ["O", 0.0769, 0.5835, 0.7103], ["N", 0.2674, 0.4203, 0.4059], ["Si", 0.6448, 0.1622, 0.6531], ["Hf", 0.7369, 0.5127, 0.5176], ["Si", 0.5703, 0.0436, 0.3737], ["N", 0.9431, 0.3778, 0.3928], ["O", 0.3489, 0.349, 0.825], ["O", 0.6782, 0.0348, 0.6614], ["Hf", 0.4266, 0.0455, 0.8469], ["O", 0.4242, 0.9362, 0.4689], ["Si", 0.7792, 0.4545, 0.6436], ["Si", 0.0142, 0.4951, 0.7635], ["O", 0.8703, 0.0399, 0.8693], ["Si", 0.6825, 0.7823, 0.5325], ["O", 0.8271, 0.4888, 0.5868], ["Si", 0.5927, 0.6864, 0.7518], ["O", 0.5599, 0.1442, 0.6019], ["O", 0.9832, 0.3134, 0.8842], ["N", 0.5765, 0.7517, 0.6961], ["O", 0.9017, 0.0863, 0.7153], ["O", 0.8456, 0.9012, 0.5376], ["O", 0.9279, 0.335, 0.7434], ["Si", 0.2535, 0.1139, 0.3066], ["Si", 0.5103, 0.6651, 0.6421], ["Si", 0.1903, 0.1571, 0.6001], ["N", 0.515, 0.3925, 0.3659], ["O", 0.7404, 0.0936, 0.7805], ["Si", 0.4642, 0.1891, 0.7437], ["O", 0.6937, 0.4014, 0.4514], ["Hf", 0.3909, 0.6816, 0.5475], ["O", 0.4231, 0.313, 0.4569], ["O", 0.1095, 0.687, 0.6283], ["O", 0.6198, 0.7741, 0.8846], ["Si", 0.0424, 0.298, 0.5568], ["O", 0.9376, 0.7239, 0.5499], ["O", 0.7896, 0.3148, 0.6572], ["Hf", 0.2362, 0.3964, 0.7744], ["Hf", 0.4791, 0.5582, 0.8642], ["N", 0.1227, 0.0005, 0.567], ["Hf", 0.2691, 0.8169, 0.3041], ["O", 0.6708, 0.837, 0.7803], ["O", 0.9192, 0.5, 0.4994], ["O", 0.2981, 0.8651, 0.8762], ["N", 0.5763, 0.8402, 0.5105], ["O", 0.099, 0.1454, 0.6476], ["O", 0.4242, 0.1892, 0.2923], ["O", 0.721, 0.1029, 0.3352], ["Si", 0.3122, 0.2675, 0.8798], ["Hf", 0.2941, 0.7234, 0.8317], ["O", 0.4099, 0.2875, 0.715], ["O", 0.1685, 0.1614, 0.2682], ["Si", 0.9053, 0.1821, 0.7608], ["O", 0.3716, 0.8556, 0.7139], ["O", 0.1812, 0.2722, 0.5619], ["H", 0.1777, 0.4673, 0.2117], ["H", 0.315, 0.8024, 0.202], ["H", 0.2788, 0.4022, 0.1953], ["H", 0.7533, 0.0354, 0.3363], ["H", 0.7101, 0.5398, 0.8943], ["H", 0.2388, 0.5237, 0.9038], ["H", 0.7092, 0.7818, 0.8937], ["H", 0.9026, 0.2813, 0.9058]]}, "definitions": "The barrier for holes is the channel's valence edge less the insulator's, and that for electrons is the insulator's conduction edge less the channel's. By our own rule, the glass's valence edge passes over one filled level for every 20 anions, which in oxides usually puts it 0.2 to 0.7 eV under the highest, and with nitrogen can put it further. Its conduction edge passes over up to as many empty levels that are spread over fewer than ten atoms.", "run_times": ["r²SCAN and HSE06 on the channel in our DFT code, 2 runs (3 to 12 atoms): 22 to 28 s each on 16 vCPUs (AMD EPYC, Intel Xeon).", "melt, quench and vibrations of the glass with PET-MAD, 6 runs (113 atoms): 1,573 to 2,464 s each on 4 vCPUs (AMD EPYC, Intel Xeon).", "r²SCAN relaxation of the glass in our DFT code, 6 runs (113 atoms): 252 to 396 s each on 16 vCPUs (AMD EPYC).", "levels of the glass in our DFT code, once with HSE06 and twice with dielectric-dependent PBE0, 6 runs (113 atoms): 564 to 727 s each on 16 vCPUs (AMD EPYC, Intel Xeon).", "melt and quench of the film with PET-MAD, 16 runs (133 atoms): 2,089 to 2,672 s each on 4 vCPUs (AMD EPYC).", "relaxation of the sheet on the film with PET-MAD and D3, 16 runs (169 atoms): 329 to 897 s each on 4 vCPUs (AMD EPYC).", "r²SCAN+rVV10 relaxation of the stack in our DFT code, 16 runs (169 atoms): 70 to 171 s each on 16 vCPUs (AMD EPYC, Intel Xeon)."]}